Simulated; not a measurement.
{"formula": "Cu2ZnSiS4", "space_group": "I-42m", "property": "point defect", "of": {"defect": "Si vacancy"}, "method": {"name": "HSE06 supercell at one k-point, with the atoms held where r²SCAN left them after a search in PBEsol, and corrected for its size", "program": "VASP 6.6.1, with our DFT code for the band gap and the permittivities, and pydefect 0.10.1 for the correction"}, "notes": ["Charges from +4 to −4 were calculated, in a supercell of 48 atoms whose images lie 9.8 Å apart. There, at one mean-value k-point, away from Γ, VASP relaxed 60 defect structures with PBEsol, and then, with r²SCAN, the best at each charge that the defect held. A relaxation stops, often at its first step in the second functional, once it is predicted to gain under 4 meV more in the first or 8 meV in the second, and that gain is counted. One that runs out of steps may have up to 50 meV left. The size correction (after Kumagai and Oba) uses a static permittivity of 8.4 to 9.4 by axis.", "At a charge of −2 or above, the vacancy's holes can bond the anions around it in many ways. So further starting structures brought those anions together, or moved one towards the empty site. The most promising new structures, if any, were also relaxed in r²SCAN, and count where it finds them clearly lower. A still lower one isn't ruled out.", "The remaining notes are on the crystal's structure and ground state.", "r²SCAN puts Cu's and Ag's filled d levels too high, so such a compound's gap is typically 0.6 to 1.1 eV too narrow, and can close."], "caution": "Some of these results are doubtful; see the notes after them.", "values": {"host_band_gap_eV": 2.54, "stable_charges": null, "transition_levels": [{"charges": "+2/+1", "above_valence_band_eV": null, "below_conduction_band_eV": null}, {"charges": "+1/-1", "above_valence_band_eV": null, "below_conduction_band_eV": null}, {"charges": "-1/-2", "above_valence_band_eV": null, "below_conduction_band_eV": null}, {"charges": "-2/-3", "above_valence_band_eV": null, "below_conduction_band_eV": null}, {"charges": "-3/-4", "above_valence_band_eV": 2.19, "below_conduction_band_eV": 0.35}]}, "structure": {"cell": {"a": 5.225, "c": 10.486}, "sites": [["Cu", "4d", 0, 0.5, 0.25], ["Zn", "2a", 0, 0, 0], ["Si", "2b", 0, 0, 0.5], ["S", "8i", 0.2333, 0.2333, 0.3772]], "relaxed_in": "r²SCAN", "starting_structure": "a calculated one from the Alexandria database"}, "ground_state": {"method": "r²SCAN", "program": "our DFT code", "energy_above_hull_meV_per_atom": 0, "magnetic_order": "none"}, "notes_on_the_results": {"notes": ["VASP then ran HSE06 on seven of the defect's structures and on the perfect cell, with the atoms held. Those are the states that were stable in r²SCAN or might become so, and the hybrid hasn't tested any other charge. The valence-band top is the perfect cell's highest level, moved by r²SCAN's step from its k-point to the true top, and the gap of 2.5 eV is HSE06's by our DFT code.", "The study in r²SCAN has these doubts. The closed shell at a charge of 0 came out unstable beside a stable open one, from whose structure it wasn't started. So a lower form or spin of it may have been missed, and its energy and levels aren't settled. With the Fermi level at the conduction-band bottom, Zn on Si's site and a distant vacancy of Zn together cost 3.8 eV less, so there this vacancy may turn into such a pair. The hybrid ran only on its structures, so a level beside a charge of 0 isn't settled here either.", "A hybrid can put a charge's structures and spins in another order than r²SCAN does, and tends to favour bonds between anions. So any other one that r²SCAN had relaxed was to be repeated too, if by r²SCAN's differences of energy it would come within 0.2 eV of being stable in HSE06, within 0.5 eV at a charge that HSE06 hadn't yet run, or within 0.8 eV where it has more such bonds than r²SCAN's choice. That added three runs, at a charge of −1 and −2. For the charge of −1, a state with one more such bond and one unpaired electron lies 0.02 eV below the first one that HSE06 ran, and takes its place. r²SCAN had put it 0.68 eV above its own choice.", "The level (−3/−4) lies 2.19 eV above the valence-band top and 0.35 eV below the conduction-band bottom.", "At a charge of −4, its 4 nearest S (at first 2.15 Å away) move by under 0.05 Å on average. At a charge of −3, with one unpaired electron and 52% of the atoms' spin on two S and two Cu, its 4 nearest S (at first 2.15 Å away) move by under 0.05 Å on average. At a charge of −2, with two unpaired electrons and 47% of the atoms' spin on three S and one Cu, its 4 nearest S (at first 2.15 Å away) move by under 0.05 Å on average. At a charge of −1, with one unpaired electron and 69% of the atoms' spin on two S and two Cu, its 4 nearest S (at first 2.15 Å away) move by up to 0.1 Å outwards and 0.5 Å inwards, and two S have formed a bond of 2.16 Å. At a charge of +1, with one unpaired electron and 60% of the atoms' spin on two S, one S atom nearby moves 1.9 Å, into the empty site, and then has 2 S at 2.11 Å. At a charge of +2, one S atom nearby moves 2.1 Å, into the empty site, and then has 3 S at 2.10 to 2.41 Å.", "Each charge's spin was chosen at a k-point that splits degenerate levels, and in PBEsol unless another came close there, so a higher one may be the true one. At a charge of +2 it has in effect become S on Si's site beside a vacancy of S. No barrier to that change was calculated, so a plain vacancy may persist, with other levels. Only the nearest neighbours are listed, so longer bonds may be left out.", "HSE06 often makes so wide a gap too narrow, by a few tenths of an eV or, in the widest, by over 2 eV, so levels may lie further from one edge or both than is given, and one just inside the true gap may be missed.", "Another form of this crystal is 4 meV per atom lower, so this one may be unstable to a distortion that this supercell can't hold.", "Separate calculations, on this crystal or similar ones, suggest that, at a charge of 0, −1, −2, −3 or −4, the vacancy may have a lower structure than this search found, in which an atom of another element has left its own site for the empty one. So the values that this is estimated to change most aren't given, and others may be off by some tenths of an eV. The other values and notes are for the structures that were found, which may persist behind a barrier that wasn't calculated."], "on_the_method": {"known_error": "This sort of defect wasn't checked systematically, but donors' levels deeper than 0.1 eV were 0.3 eV from measured ones on average, and anion vacancies' 0.5 eV."}}, "run_times": {"this_property": ["Our DFT code, r²SCAN single point (8 atoms, 75 k-points): 6 s on 4 vCPUs (AMD EPYC).", "Our DFT code, HSE06 single point with band energies (8 atoms, 75 k-points, bands at 3 k-points): 46 s on 16 vCPUs (AMD EPYC).", "Our DFT code, r²SCAN single point with band energies (8 atoms, 147 k-points, bands at 4 k-points): 6 s on 4 vCPUs (AMD EPYC).", "Our DFT code, r²SCAN DFPT Γ-point phonons, permittivity and Born charges with their ground state (8 atoms, 5×5×5 k-mesh, further k-points of its own for the field's response): 24 s on 16 vCPUs (AMD EPYC).", "pydefect, finite-size charge corrections, 74 runs: 2 to 4 s each on 4 vCPUs (AMD EPYC), summing to 3.0 min.", "Its runs, timed or not, include those on the perfect crystal, and the semilocal search for the defect's structures."]}}